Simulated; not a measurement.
{"series": "Displacing Te, bonded to 6 Sb, in Sb2Te3 (tetradymite structure)", "what_changes": "the kick's direction (indexed in hexagonal axes)", "about": "These values are gathered from the members' own records, and the series may have further members that aren't given here. A pair of members is compared in the methods that have both. The methods disagree on it if two put it in opposite orders, each by more than any stated margin, and it's otherwise too close to tell if one is within that margin. Signs are counted likewise. A percentage is null where the mean size is within the margin. Agreement between methods doesn't show that they're right.", "quantities": [{"quantity": "the threshold displacement energy for any lasting damage, in eV", "methods_and_checks": ["Molecular dynamics in r²SCAN, in VASP, from rest, in cells of about 140 to 200 atoms. The damage may be among any of the crystal's elements, and not only the struck one. In crystals of this sort these thresholds haven't been checked against measurements. In oxides, the same method's least thresholds for O came out 60% and 72% under two measured ones."], "members": [{"member": "about 3° off [0 0 0 1], 48° from pointing at a bonded neighbour", "note": "This is the bulk crystal, in which the next layer stops an atom that would leave a monolayer.", "r²SCAN": 10.4}, {"member": "about 3° off [1 1 −2 0], 45° from pointing at a bonded neighbour", "note": "This is the bulk crystal, in which the next layer stops an atom that would leave a monolayer. At 22.6 eV the interstitial went so far that it ends nearer a periodic image of its vacancy than the vacancy itself.", "r²SCAN": 21.6}, {"member": "about 3° off [1 0 −1 0], 36° from pointing at a bonded neighbour", "note": "The site that is emptied is one of Sb. This is the bulk crystal, in which the next layer stops an atom that would leave a monolayer. At 10.9 eV an atom ends 0.86 bonds from its own site, close to where that site would count as empty or not, so the threshold for a vacancy may rest on our choice of that limit.", "r²SCAN": 10.4}, {"member": "about 3° off the line of one of its bonds, towards that neighbour, 3° from pointing at a bonded neighbour", "note": "The site that is emptied is one of Sb. This is the bulk crystal, in which the next layer stops an atom that would leave a monolayer. At 9.09 eV an atom ends 0.86 bonds from its own site, close to where that site would count as empty or not, so the threshold for a vacancy may rest on our choice of that limit.", "r²SCAN": 8.69}, {"member": "random direction 1, along [0.07 −1 0.93 0.13], 47° from pointing at a bonded neighbour", "note": "In this direction the damage was watched three times as long as in others, since that of one kick had healed, or seemed to change, after the usual time. This is the bulk crystal, in which the next layer stops an atom that would leave a monolayer.", "r²SCAN": 13.7}, {"member": "random direction 2, along [−0.35 1 −0.65 0.03], 36° from pointing at a bonded neighbour", "note": "The site that is emptied is one of Sb. This is the bulk crystal, in which the next layer stops an atom that would leave a monolayer. At 10.9 eV an atom ends 0.86 bonds from its own site, close to where that site would count as empty or not, so the threshold for a vacancy may rest on our choice of that limit.", "r²SCAN": 10.4}, {"member": "random direction 3, along [0.21 0.79 −1 0.3], 17° from pointing at a bonded neighbour", "note": "This is the bulk crystal, in which the next layer stops an atom that would leave a monolayer. At 42.8 eV the interstitial went so far that it ends nearer a periodic image of its vacancy than the vacancy itself.", "r²SCAN": 41.0}, {"member": "random direction 4, along [0.09 0.91 −1 −0.23], 41° from pointing at a bonded neighbour", "note": "This is the bulk crystal, in which the next layer stops an atom that would leave a monolayer.", "r²SCAN": 16.4}, {"member": "random direction 5, along [0.66 −1 0.34 −0.02], 48° from pointing at a bonded neighbour", "note": "This is the bulk crystal, in which the next layer stops an atom that would leave a monolayer.", "r²SCAN": 15.0}, {"member": "random direction 6, along [0.61 −1 0.39 −0.08], 37° from pointing at a bonded neighbour", "note": "The site that is emptied is one of Sb. This is the bulk crystal, in which the next layer stops an atom that would leave a monolayer. At 20.6 eV an atom ends 0.87 bonds from its own site, close to where that site would count as empty or not, so the threshold for a vacancy may rest on our choice of that limit.", "r²SCAN": 19.7}]}, {"quantity": "the threshold displacement energy for a vacancy and an interstitial, in eV", "methods_and_checks": ["Molecular dynamics in r²SCAN, in VASP, from rest, in cells of about 140 to 200 atoms. The damage may be among any of the crystal's elements, and not only the struck one. In crystals of this sort these thresholds haven't been checked against measurements. In oxides, the same method's least thresholds for O came out 60% and 72% under two measured ones."], "members": [{"member": "about 3° off [0 0 0 1], 48° from pointing at a bonded neighbour", "note": "This is the bulk crystal, in which the next layer stops an atom that would leave a monolayer.", "r²SCAN": 10.4}, {"member": "about 3° off [1 1 −2 0], 45° from pointing at a bonded neighbour", "note": "This is the bulk crystal, in which the next layer stops an atom that would leave a monolayer. At 22.6 eV the interstitial went so far that it ends nearer a periodic image of its vacancy than the vacancy itself.", "r²SCAN": 21.6}, {"member": "about 3° off [1 0 −1 0], 36° from pointing at a bonded neighbour", "note": "The site that is emptied is one of Sb. This is the bulk crystal, in which the next layer stops an atom that would leave a monolayer. At 10.9 eV an atom ends 0.86 bonds from its own site, close to where that site would count as empty or not, so the threshold for a vacancy may rest on our choice of that limit.", "r²SCAN": 10.4}, {"member": "about 3° off the line of one of its bonds, towards that neighbour, 3° from pointing at a bonded neighbour", "note": "The site that is emptied is one of Sb. This is the bulk crystal, in which the next layer stops an atom that would leave a monolayer. At 9.09 eV an atom ends 0.86 bonds from its own site, close to where that site would count as empty or not, so the threshold for a vacancy may rest on our choice of that limit.", "r²SCAN": 8.69}, {"member": "random direction 1, along [0.07 −1 0.93 0.13], 47° from pointing at a bonded neighbour", "note": "In this direction the damage was watched three times as long as in others, since that of one kick had healed, or seemed to change, after the usual time. This is the bulk crystal, in which the next layer stops an atom that would leave a monolayer.", "r²SCAN": 13.7}, {"member": "random direction 2, along [−0.35 1 −0.65 0.03], 36° from pointing at a bonded neighbour", "note": "The site that is emptied is one of Sb. This is the bulk crystal, in which the next layer stops an atom that would leave a monolayer. At 10.9 eV an atom ends 0.86 bonds from its own site, close to where that site would count as empty or not, so the threshold for a vacancy may rest on our choice of that limit.", "r²SCAN": 10.4}, {"member": "random direction 3, along [0.21 0.79 −1 0.3], 17° from pointing at a bonded neighbour", "note": "This is the bulk crystal, in which the next layer stops an atom that would leave a monolayer. At 42.8 eV the interstitial went so far that it ends nearer a periodic image of its vacancy than the vacancy itself.", "r²SCAN": 41.0}, {"member": "random direction 4, along [0.09 0.91 −1 −0.23], 41° from pointing at a bonded neighbour", "note": "This is the bulk crystal, in which the next layer stops an atom that would leave a monolayer.", "r²SCAN": 16.4}, {"member": "random direction 5, along [0.66 −1 0.34 −0.02], 48° from pointing at a bonded neighbour", "note": "This is the bulk crystal, in which the next layer stops an atom that would leave a monolayer.", "r²SCAN": 15.0}, {"member": "random direction 6, along [0.61 −1 0.39 −0.08], 37° from pointing at a bonded neighbour", "note": "The site that is emptied is one of Sb. This is the bulk crystal, in which the next layer stops an atom that would leave a monolayer. At 20.6 eV an atom ends 0.87 bonds from its own site, close to where that site would count as empty or not, so the threshold for a vacancy may rest on our choice of that limit.", "r²SCAN": 19.7}]}, {"quantity": "the energy stored in the relaxed damage that the weakest damaging kick leaves, in eV", "methods_and_checks": ["Single points in VASP, without spin, on the damage that r²SCAN's molecular dynamics left, relaxed in r²SCAN. The members' damage may be of different kinds. These energies haven't been checked against measurements."], "members": [{"member": "about 3° off [0 0 0 1], 48° from pointing at a bonded neighbour", "note": "This is the bulk crystal, in which the next layer stops an atom that would leave a monolayer.", "r²SCAN": 3.6, "PBEsol": 3.28, "RPBE": 3.55, "HSE06": 3.11}, {"member": "about 3° off [1 1 −2 0], 45° from pointing at a bonded neighbour", "note": "This is the bulk crystal, in which the next layer stops an atom that would leave a monolayer. At 22.6 eV the interstitial went so far that it ends nearer a periodic image of its vacancy than the vacancy itself.", "r²SCAN": 3.93, "PBEsol": 3.65, "RPBE": 3.85, "HSE06": 3.47}, {"member": "about 3° off [1 0 −1 0], 36° from pointing at a bonded neighbour", "note": "The site that is emptied is one of Sb. This is the bulk crystal, in which the next layer stops an atom that would leave a monolayer. At 10.9 eV an atom ends 0.86 bonds from its own site, close to where that site would count as empty or not, so the threshold for a vacancy may rest on our choice of that limit.", "r²SCAN": 1.12, "PBEsol": 1.0, "RPBE": 1.14, "HSE06": 0.97}, {"member": "about 3° off the line of one of its bonds, towards that neighbour, 3° from pointing at a bonded neighbour", "note": "The site that is emptied is one of Sb. This is the bulk crystal, in which the next layer stops an atom that would leave a monolayer. At 9.09 eV an atom ends 0.86 bonds from its own site, close to where that site would count as empty or not, so the threshold for a vacancy may rest on our choice of that limit.", "r²SCAN": 1.1, "PBEsol": 0.99, "RPBE": 1.13, "HSE06": 0.96}, {"member": "random direction 1, along [0.07 −1 0.93 0.13], 47° from pointing at a bonded neighbour", "note": "In this direction the damage was watched three times as long as in others, since that of one kick had healed, or seemed to change, after the usual time. This is the bulk crystal, in which the next layer stops an atom that would leave a monolayer.", "r²SCAN": 4.22, "PBEsol": 3.92, "RPBE": 4.22, "HSE06": 3.57}, {"member": "random direction 2, along [−0.35 1 −0.65 0.03], 36° from pointing at a bonded neighbour", "note": "The site that is emptied is one of Sb. This is the bulk crystal, in which the next layer stops an atom that would leave a monolayer. At 10.9 eV an atom ends 0.86 bonds from its own site, close to where that site would count as empty or not, so the threshold for a vacancy may rest on our choice of that limit.", "r²SCAN": 1.11, "PBEsol": 0.99, "RPBE": 1.13, "HSE06": 0.97}, {"member": "random direction 3, along [0.21 0.79 −1 0.3], 17° from pointing at a bonded neighbour", "note": "This is the bulk crystal, in which the next layer stops an atom that would leave a monolayer. At 42.8 eV the interstitial went so far that it ends nearer a periodic image of its vacancy than the vacancy itself.", "r²SCAN": 3.61, "PBEsol": 3.31, "RPBE": 3.56, "HSE06": 3.13}, {"member": "random direction 4, along [0.09 0.91 −1 −0.23], 41° from pointing at a bonded neighbour", "note": "This is the bulk crystal, in which the next layer stops an atom that would leave a monolayer.", "r²SCAN": 3.42, "PBEsol": 3.19, "RPBE": 3.39, "HSE06": 2.97}, {"member": "random direction 5, along [0.66 −1 0.34 −0.02], 48° from pointing at a bonded neighbour", "note": "This is the bulk crystal, in which the next layer stops an atom that would leave a monolayer.", "r²SCAN": 3.51, "PBEsol": 3.28, "RPBE": 3.48, "HSE06": 2.98}, {"member": "random direction 6, along [0.61 −1 0.39 −0.08], 37° from pointing at a bonded neighbour", "note": "The site that is emptied is one of Sb. This is the bulk crystal, in which the next layer stops an atom that would leave a monolayer. At 20.6 eV an atom ends 0.87 bonds from its own site, close to where that site would count as empty or not, so the threshold for a vacancy may rest on our choice of that limit.", "r²SCAN": 1.87, "PBEsol": 1.71, "RPBE": 1.92, "HSE06": 1.58}], "agreement": {"margin": 0.2, "all methods": {"on_each_member's_sign": {"agree": 10, "disagree": 0}, "on_each_pair's_order": {"agree": 35, "disagree": 0, "too_close_to_tell": 10}}, "PBEsol against r²SCAN": {"on_each_member's_sign": {"agree": 10, "disagree": 0}, "on_each_pair's_order": {"agree": 36, "disagree": 0, "too_close_to_tell": 9}, "mean_difference": -0.217, "mean_absolute_difference_as_percent_of_the_mean_size": 7.9, "mean_absolute_difference_in_changes_between_members_as_percent_of_their_mean_size": 6.7}, "RPBE against r²SCAN": {"on_each_member's_sign": {"agree": 10, "disagree": 0}, "on_each_pair's_order": {"agree": 36, "disagree": 0, "too_close_to_tell": 9}, "mean_difference": -0.012, "mean_absolute_difference_as_percent_of_the_mean_size": 1.3, "mean_absolute_difference_in_changes_between_members_as_percent_of_their_mean_size": 3.4}, "HSE06 against r²SCAN": {"on_each_member's_sign": {"agree": 10, "disagree": 0}, "on_each_pair's_order": {"agree": 35, "disagree": 0, "too_close_to_tell": 10}, "mean_difference": -0.378, "mean_absolute_difference_as_percent_of_the_mean_size": 13.8, "mean_absolute_difference_in_changes_between_members_as_percent_of_their_mean_size": 14.6}}}]}